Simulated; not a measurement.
{"formula": "SeF4", "space_group": "P2_12_12_1", "property": "effective masses", "method": {"name": "r²SCAN+rVV10 without spin–orbit coupling or phonons, as the bare bands' conductivity masses, averaged over each edge's carriers at 300 K", "program": "The DFT code and BoltzTraP2 26.3.1", "known_error": "We have no test on crystals of molecules or on bands as narrow as its electrons', whose masses depend strongly on the functional, and whose real carriers often hop as small polarons."}, "notes": ["A carrier's mass is the harmonic mean over directions.", "The distance to the next band is the least at one k-point, among the states within 0.1 eV of the edge.", "Coordinates of k are in the reciprocal axes of the conventional cell.", "The remaining notes are on the crystal's structure and ground state.", "In a crystal of molecules, the gap in r²SCAN+rVV10 was typically 35 to 45% narrower than by G₀W₀ in our tests."], "values": {"electron_mass_mₑ": 3.0, "electron_masses_by_direction_mₑ": {"along c": 1.8, "along b": 3.9, "along a": 5.9}, "electron_density_of_states_mass_mₑ": 5.7, "effective_density_of_conduction_states_at_300_K_per_cm3": 3.4e+20, "conduction_bottom_at": "near k = (0, 0.28, 0)", "distance_to_the_next_conduction_band_eV": 0.0, "hole_mass_mₑ": 2.2, "hole_masses_by_direction_mₑ": {"along c": 1.5, "along b": 2.7, "along a": 3.5}, "hole_density_of_states_mass_mₑ": 2.3, "effective_density_of_valence_states_at_300_K_per_cm3": 8.9e+19, "valence_top_at": "Γ", "distance_to_the_next_valence_band_eV": 0.2}, "structure": {"cell": {"a": 4.683, "b": 5.396, "c": 11.505}, "sites": [["Se", "4a", 0.1628, 0.0894, 0.125], ["F", "4a", 0.0266, 0.801, 0.1902], ["F", "4a", 0.0601, 0.9328, 0.72], ["F", "4a", 0.1417, 0.6502, 0.5603], ["F", "4a", 0.1822, 0.0932, 0.5225]], "relaxed_in": "r²SCAN+rVV10", "starting_structure": "a calculated one from the Materials Project"}, "ground_state": {"method": "r²SCAN+rVV10", "program": "dft", "energy_above_hull_meV_per_atom": 0, "magnetic_order": "none"}, "run_times": {"this_property": ["r²SCAN+rVV10 single point with band energies, 6 runs (20 atoms, 40 k-points): from 10 s (bands at 46 k-points) to 35 s (bands at 320 k-points) on 16 vCPUs (AMD EPYC), summing to 2.4 min.", "r²SCAN+rVV10 single point with band energies (20 atoms, 40 k-points, bands at 1 k-point): 16 s on 4 vCPUs (AMD EPYC).", "BoltzTraP2, band interpolation and Boltzmann transport (20 atoms, 5 bands, 633 irreducible k-points): 17 s on 4 vCPUs (Intel Xeon).", "Together these used 40 vCPU-minutes."]}}